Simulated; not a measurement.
{"formula": "ScWO4", "space_group": "Cmmm", "property": "quasiparticle band gap", "method": {"name": "G₀W₀ from r²SCAN, without phonons or spin–orbit coupling", "program": "VASP 6.6.1", "known_error": "We have no test on such magnets, and in our tests on 16 magnetic insulators of 3d metals, G₀W₀ from r²SCAN missed the measured gap, mostly an optical one, by 0.35 eV on average and by 1.1 at worst, and was usually too narrow."}, "notes": ["The d orbitals of W are filled as in the ground state, but neither r²SCAN nor G₀W₀ has a U.", "Whether the gap is direct is judged in the zone of the magnetic cell, which is twice as large as the crystal's primitive cell and folds its bands.", "Spin–orbit coupling on W could move the gap by tenths of an eV or more, either way.", "VASP gives the quasiparticle levels, in the ground state's magnetic order, and our own scripts extrapolate them in k-points and basis and interpolate them between k-points.", "The remaining notes are on the crystal's structure and ground state.", "The gap in r²SCAN+U may be too narrow, but a U on Mo or W can also open a gap in a crystal that is really a metal.", "The magnetic orders were compared without spin–orbit coupling, which is strong on W, and can change which is lowest.", "r²SCAN+U can choose the wrong magnetic order, or give one to a crystal that really has none.", "A U can give moments to a compound with one d electron that really has none, as it does the metal SrVO₃, and VO₂, whose ions really pair."], "caution": "The crystal's structure or ground state is in some doubt; see the notes after the results.", "structure": {"cell": {"a": 6.546, "b": 6.709, "c": 3.197}, "sites": [["Sc", "2a", 0, 0, 0], ["W", "2c", 0.5, 0, 0.5], ["O", "4h", 0.2096, 0, 0.5], ["O", "4i", 0, 0.3135, 0]], "relaxed_in": "r²SCAN+U (U = 3 eV on W)", "starting_structure": "a calculated one, made by putting other elements into a structure from the Materials Project or the Crystallography Open Database and relaxing it with the learned potential PET-OMat"}, "values": {"band_gap_eV": 1.71, "gap_type": "indirect", "least_direct_gap_eV": 2.11, "numerical_error_eV": 0.09, "band_gap_with_spin_orbit_eV": null, "band_gap_in_r²SCAN_eV": 0.5, "quasiparticle_weight_at_valence_top": 0.76, "quasiparticle_weight_at_conduction_bottom": 0.77}, "ground_state": {"method": "r²SCAN+U", "program": "our DFT code", "energy_above_hull_meV_per_atom": 0, "band_gap_eV": 1.8, "band_gap_with_spin_orbit_eV": 1.82, "magnetic_order": "antiferromagnetic"}, "notes_on_the_results": {"notes": ["By their charge within the atoms' spheres, at the nearest k-points that were calculated, the states at the top are 61% W d and 19% O p, and those at the bottom 54% W d, 12% Sc d and 10% O p. In these runs r²SCAN's own gap is 0.50 eV. The electrons' permittivity ε∞, in the RPA on r²SCAN's orbitals, is 5.3 on the finest mesh. The quasiparticles' weights Z are 0.76 at the top and 0.77 at the bottom.", "Convergence: meshes of 4 and 16 k-points, with the screening and the empty bands cut off at 100 eV, put the two edge states 1.62 eV apart. Extrapolating the mesh changes that by 0.00 eV, and extrapolating the basis by +0.10 eV. These steps are numerical, and only their sum is G₀W₀'s gap. The basis's effect was found on a coarse mesh, with cutoffs of up to 380 eV, and carried to these states by a fit on their orbitals. The gap's numerical error is about ±0.09 eV, mostly from the basis.", "With spin–orbit coupling and the spins along c, the gap is 1.70 eV. The shifts are those of like states in self-consistent r²SCAN+U, at the edges' k-points and others near them in energy. That run has a U of 4 eV, starts from the collinear filling of the d orbitals, and tries no other. These values with the coupling are unsure, since on W the coupling may be strong enough to reorder a shell or to bring another level to the gap, which such shifts would miss.", "The remaining notes are on the crystal's structure and ground state.", "A U works against bonds between atoms of Mo or W, and favours moments in their place. In this crystal, atoms of Mo or W have moments, and their polyhedra share edges or faces. Not all such neighbours really bond. But if these do, their moments, their couplings and the gap may be false, and a form with shorter bonds may be more stable. An oxide may also seem much more stable than it is: of 36 with such moments, the U lowered the energy above the hull in 28, and by over 100 meV per atom in 11."]}, "run_times": {"this_property": ["Our DFT code, r²SCAN+U single point with band energies (12 atoms, 256 k-points, bands at 3 k-points, spin-polarised): 12 s on 16 vCPUs (AMD EPYC)."]}}